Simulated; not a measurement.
{"material": "amorphous SiO₂/largely crystalline HfO₂ with an oxide layer of 75% Sc and 25% Mo", "family": "dipole layers between amorphous silica and largely crystalline hafnia", "design": {"dopant": "Sc", "codopant": "Mo", "share": 25}, "added_cations_1e14_per_cm2": {"Mo": 1.81, "Sc": 5.44}, "method": "Learned potentials made this structure. NEP89 quenched the two films, and PET-MAD relaxed them, and then, with every mass set to 25 u, melted the middle of the stack at 5000 K, held it at 3200 K for 4.5 ps, cooled it to 1400 K in 9 ps and then to 100 K, and relaxed it. r²SCAN at 500 eV (PAW, Γ point, dipole correction) then relaxed it for up to 12 steps, towards 0.12 eV/Å. Atoms tagged 0 stayed where the potentials put them, and those tagged 2 moved as one body. The undoped stacks' and crystalline oxides' values were calculated beforehand in the DFT code, with the same PAW files. A threshold shift is the vacuum step of a blank, which is the same stack with a layer of HfO₂, less this stack's.", "check_against_measurements": "This method missed its check: for six elements, differences between mean shifts were 0.32 V off, where 0.25 was allowed and predicting no change gives 0.44. That supports a large change's direction, and not its size. The other quantities are unchecked. No measured shift was compared for Mo. Measured with Sc alone, in other stacks: −0.05 V for a whole film of its oxide, with fixed charge taken out (Adachi et al., ECS Transactions 11(4), 157, 2007).", "limits": "There is no silicon channel, gate metal or fixed charge, and the layer was put at the interface by hand. The potentials have no explicit long-range electrostatics. PET-MAD's energies favour large dipoles more than r²SCAN's do, so it probably exaggerates differences between layers. The slab's free faces can set its gap. The melt's height is fixed by an assumed volume for each oxide, which the added thickness mostly repeats.", "note": "This is one small glass. Its step scatters from glass to glass by 0.6 to 1.2 V, depending on the layer, so only the mean of many is a prediction. A state's shares are as the DFT code divides it among the atoms, and another division would give other shares.", "zero_of_the_shifts": "The blank only adds HfO₂ to HfO₂, which should shift nothing, yet its vacuum step lies 0.26 ± 0.05 V from that of the stack with no layer, for an unknown cause. So the zero of these shifts is unsure by about that much, and those from the blank were mostly more negative than the measured ones. This layer's mean shift is negative from the blank and positive from the stack with no layer, so the calculation doesn't show which way it moves a threshold.", "threshold_shift_of_all_cells_V": {"mean": -0.052, "standard_error": 0.078, "cells": 125, "mean_from_the_stack_with_no_layer": 0.204}, "r2SCAN": {"vacuum_step_hafnia_less_silica_eV": -1.785, "slab_gap_eV": 1.871, "highest_filled_state_shares": {"Si": 0.0, "O": 0.93, "Hf": 0.04, "Sc": 0.02, "Mo": 0.0}, "lowest_empty_state_shares": {"Si": 0.0, "O": 0.34, "Hf": 0.03, "Sc": 0.01, "Mo": 0.61}, "threshold_shift_V": -0.148, "largest_force_left_eV_per_angstrom": 0.098, "dopants": {"Mo": {"effective_coordination_number": 4.3, "oxygen_bond_angstrom": 1.812, "share_of_its_oxygens_on_Si": 0.1, "share_of_its_oxygens_on_Hf": 0.6}, "Sc": {"effective_coordination_number": 4.62, "oxygen_bond_angstrom": 2.05, "share_of_its_oxygens_on_Si": 0.35, "share_of_its_oxygens_on_Hf": 0.48}}, "Si_O_Si_bridges": 44, "oxygens_on_one_Si": 8, "O_O_bonds": 0}, "structure_from_the_learned_potentials": {"cell_angstrom": [10.5, 10.5, 29.0], "elements": "Si O O O O Si Si O O O Si O Si O O Si Si O Si Si O O O O O O O Si O O Si O O O O O O O Si O Si Si O O Si O Si O O O O Si O O O O Si O O O Si O O Si O O Si O O Si Si Si O Hf Hf O O O O O O O O Hf O Hf O O O O O Hf O Hf O Hf O O O O O Hf Hf O O Hf Hf O O O O O Hf Hf O O O O Hf Hf O O O O Hf Hf O O O O Hf Hf O O Hf Hf O Hf Hf O O O Hf O Sc O Mo Sc O Sc O Sc O O O Sc O O O Mo O O O O Sc O O", "tags": "00000101101101110010101010110010110000110110010101101101111000011010010022122212111111222121212112212111221211122211112212211211122222211221221111111111111111111111111", "positions_angstrom": [[2.89, 8.423, 5.656], [7.888, 6.806, 6.004], [8.286, 2.009, 6.982], [9.665, 8.575, 5.508], [4.387, 8.602, 5.08], [9.268, 2.01, 12.329], [6.776, 9.222, 8.537], [4.144, 3.37, 9.634], [0.449, 4.836, 12.865], [8.072, 8.752, 7.673], [0.334, 8.523, 10.458], [0.261, 5.292, 10.17], [1.938, 3.24, 6.723], [7.296, 0.052, 9.344], [3.066, 5.152, 15.955], [9.526, 6.132, 9.584], [1.843, 8.073, 8.197], [3.144, 2.26, 6.243], [8.771, 7.149, 11.97], [1.388, 6.0, 6.198], [4.992, 2.948, 16.051], [4.971, 0.527, 5.491], [10.268, 7.87, 11.882], [1.742, 9.541, 5.299], [8.732, 3.522, 12.749], [8.966, 5.626, 8.192], [8.432, 6.09, 10.8], [9.488, 4.707, 13.557], [0.643, 9.047, 7.656], [0.4, 2.81, 6.419], [0.447, 1.111, 9.968], [2.182, 4.626, 5.96], [5.105, 7.598, 12.019], [9.393, 4.513, 15.171], [7.006, 9.18, 5.246], [5.868, 2.868, 5.935], [1.496, 6.551, 7.729], [10.315, 5.756, 5.9], [1.572, 7.874, 15.203], [6.312, 8.198, 9.707], [8.16, 8.385, 6.079], [6.878, 0.703, 10.789], [8.04, 1.077, 11.828], [10.125, 0.452, 6.028], [8.85, 5.644, 6.569], [2.05, 1.438, 9.857], [0.329, 9.528, 6.118], [1.835, 8.256, 9.811], [4.987, 1.571, 7.994], [10.237, 2.124, 11.016], [2.321, 6.183, 11.591], [9.874, 1.693, 7.0], [0.16, 10.112, 10.523], [5.909, 10.105, 11.487], [2.157, 7.042, 5.22], [7.65, 8.28, 12.055], [6.174, 8.505, 11.324], [2.03, 3.674, 11.055], [9.863, 7.714, 9.437], [5.635, 9.435, 7.41], [4.702, 1.822, 6.402], [6.578, 3.609, 8.296], [3.113, 8.473, 7.273], [1.255, 5.029, 11.436], [2.71, 7.626, 14.133], [1.97, 3.516, 8.308], [2.574, 2.989, 9.715], [10.328, 1.296, 8.485], [8.047, 4.34, 6.105], [5.487, 2.677, 9.088], [7.188, 3.207, 6.827], [5.518, 9.542, 5.797], [3.51, 2.126, 22.092], [0.009, 0.656, 23.485], [2.004, 7.369, 18.713], [7.006, 2.126, 22.096], [5.255, 4.613, 23.862], [5.261, 7.054, 23.913], [5.484, 8.688, 20.206], [5.262, 9.863, 23.858], [1.602, 5.386, 18.12], [8.828, 0.75, 19.887], [7.448, 3.729, 17.973], [7.008, 10.241, 19.84], [6.136, 2.076, 10.422], [8.732, 7.399, 18.592], [0.007, 4.654, 21.905], [0.004, 7.377, 22.099], [0.015, 9.905, 21.901], [8.611, 1.41, 16.412], [1.762, 9.86, 23.856], [5.022, 1.901, 17.884], [3.507, 4.654, 21.906], [3.355, 10.298, 19.906], [0.008, 2.128, 22.099], [7.208, 4.7, 19.806], [3.238, 0.718, 17.749], [3.508, 7.375, 22.102], [8.756, 4.613, 23.86], [3.589, 8.882, 18.487], [7.012, 7.373, 22.093], [1.619, 2.197, 18.196], [0.063, 4.889, 19.712], [1.796, 8.798, 20.263], [1.762, 1.802, 23.908], [3.51, 0.656, 23.483], [3.315, 4.682, 19.773], [8.754, 7.058, 23.92], [8.702, 8.791, 20.225], [3.968, 6.38, 18.847], [4.565, 4.822, 13.666], [3.514, 9.9, 21.901], [7.008, 5.907, 23.489], [8.756, 3.243, 22.387], [5.304, 3.943, 20.165], [0.084, 0.703, 17.982], [10.43, 3.349, 18.272], [6.932, 1.167, 18.282], [7.007, 0.658, 23.487], [8.757, 8.493, 22.384], [2.288, 8.221, 16.655], [1.755, 4.61, 23.861], [8.762, 9.866, 23.852], [5.988, 5.548, 16.008], [8.828, 2.1, 18.339], [1.757, 8.491, 22.384], [5.075, 0.824, 19.766], [8.758, 3.436, 20.229], [1.692, 0.826, 19.928], [5.256, 1.806, 23.915], [5.257, 3.245, 22.387], [5.261, 8.491, 22.386], [1.752, 7.052, 23.914], [7.008, 9.903, 21.904], [0.003, 5.906, 23.49], [5.395, 7.721, 18.403], [1.667, 3.483, 20.196], [1.759, 3.244, 22.385], [3.505, 5.905, 23.492], [8.854, 6.057, 20.156], [8.756, 1.806, 23.914], [7.009, 4.651, 21.905], [0.021, 10.011, 19.707], [1.68, 6.14, 20.324], [7.279, 10.386, 16.517], [8.472, 9.65, 15.138], [4.613, 4.588, 15.419], [0.788, 4.69, 16.419], [6.822, 6.331, 18.617], [3.698, 6.585, 12.844], [0.546, 6.623, 15.42], [9.308, 7.828, 14.992], [8.811, 6.288, 13.391], [3.071, 10.183, 15.077], [1.453, 2.798, 16.329], [8.005, 5.185, 16.607], [7.17, 9.032, 18.157], [5.311, 0.376, 16.484], [9.583, 5.617, 17.857], [3.754, 9.688, 16.528], [8.28, 7.212, 16.497], [0.48, 9.085, 14.965], [5.022, 8.359, 16.442], [3.51, 3.166, 18.41], [10.048, 0.473, 15.29], [0.086, 8.287, 18.46], [9.994, 1.366, 13.601]]}, "structure_after_r2SCAN": {"cell_angstrom": [10.5, 10.5, 29.0], "elements": "Si O O O O Si Si O O O Si O Si O O Si Si O Si Si O O O O O O O Si O O Si O O O O O O O Si O Si Si O O Si O Si O O O O Si O O O O Si O O O Si O O Si O O Si O O Si Si Si O Hf Hf O O O O O O O O Hf O Hf O O O O O Hf O Hf O Hf O O O O O Hf Hf O O Hf Hf O O O O O Hf Hf O O O O Hf Hf O O O O Hf Hf O O O O Hf Hf O O Hf Hf O Hf Hf O O O Hf O Sc O Mo Sc O Sc O Sc O O O Sc O O O Mo O O O O Sc O O", "tags": "00000101101101110010101010110010110000110110010101101101111000011010010022122212111111222121212112212111221211122211112212211211122222211221221111111111111111111111111", "positions_angstrom": [[2.89, 8.423, 5.656], [7.888, 6.806, 6.004], [8.286, 2.009, 6.982], [9.665, 8.575, 5.508], [4.387, 8.602, 5.08], [9.274, 2.025, 12.294], [6.776, 9.222, 8.537], [4.146, 3.369, 9.627], [0.458, 4.794, 12.835], [8.072, 8.752, 7.673], [0.338, 8.532, 10.458], [0.245, 5.258, 10.154], [1.938, 3.24, 6.723], [7.296, 0.05, 9.349], [3.227, 5.189, 15.911], [9.528, 6.126, 9.579], [1.843, 8.073, 8.197], [3.144, 2.26, 6.243], [8.769, 7.141, 11.956], [1.388, 6.0, 6.198], [5.202, 3.021, 15.981], [4.971, 0.527, 5.491], [10.254, 7.881, 11.884], [1.742, 9.541, 5.299], [8.711, 3.522, 12.742], [8.966, 5.626, 8.192], [8.431, 6.087, 10.789], [9.503, 4.698, 13.528], [0.643, 9.047, 7.656], [0.4, 2.81, 6.419], [0.445, 1.116, 9.958], [2.182, 4.626, 5.96], [5.119, 7.57, 11.954], [9.47, 4.528, 15.141], [7.006, 9.18, 5.246], [5.868, 2.868, 5.935], [1.496, 6.551, 7.729], [10.315, 5.756, 5.9], [1.746, 7.916, 15.132], [6.333, 8.19, 9.699], [8.16, 8.385, 6.079], [6.881, 0.702, 10.791], [8.04, 1.075, 11.839], [10.125, 0.452, 6.028], [8.85, 5.644, 6.569], [2.05, 1.434, 9.861], [0.329, 9.528, 6.118], [1.834, 8.265, 9.81], [4.987, 1.571, 7.994], [10.212, 2.152, 10.966], [2.277, 6.195, 11.57], [9.874, 1.693, 7.0], [0.16, 10.121, 10.526], [5.916, 10.098, 11.488], [2.157, 7.042, 5.22], [7.646, 8.263, 12.062], [6.19, 8.502, 11.305], [2.049, 3.672, 11.048], [9.87, 7.708, 9.448], [5.635, 9.435, 7.41], [4.702, 1.822, 6.402], [6.578, 3.609, 8.296], [3.113, 8.473, 7.273], [1.248, 5.012, 11.409], [2.882, 7.634, 14.072], [1.97, 3.516, 8.308], [2.58, 2.981, 9.707], [10.328, 1.296, 8.485], [8.047, 4.34, 6.105], [5.491, 2.676, 9.088], [7.188, 3.207, 6.827], [5.518, 9.542, 5.797], [3.752, 2.189, 21.986], [0.251, 0.719, 23.379], [2.236, 7.422, 18.621], [7.248, 2.188, 21.99], [5.497, 4.676, 23.756], [5.503, 7.117, 23.806], [5.715, 8.728, 20.091], [5.504, 9.926, 23.752], [1.752, 5.477, 18.022], [9.067, 0.801, 19.771], [7.63, 3.764, 17.888], [7.236, 10.292, 19.733], [6.134, 2.072, 10.425], [8.959, 7.459, 18.498], [0.249, 4.717, 21.799], [0.246, 7.44, 21.993], [0.257, 9.968, 21.794], [8.825, 1.446, 16.318], [2.004, 9.923, 23.75], [5.249, 1.956, 17.788], [3.749, 4.717, 21.8], [3.579, 10.352, 19.802], [0.25, 2.191, 21.992], [7.441, 4.76, 19.707], [3.438, 0.755, 17.64], [3.75, 7.438, 21.996], [8.998, 4.676, 23.754], [3.836, 8.934, 18.378], [7.254, 7.436, 21.987], [1.837, 2.261, 18.081], [0.282, 4.951, 19.616], [2.041, 8.854, 20.158], [2.004, 1.864, 23.802], [3.752, 0.718, 23.377], [3.554, 4.739, 19.668], [8.996, 7.121, 23.814], [8.931, 8.852, 20.12], [4.189, 6.423, 18.708], [4.662, 4.825, 13.582], [3.756, 9.963, 21.795], [7.25, 5.97, 23.383], [8.998, 3.306, 22.281], [5.538, 4.006, 20.068], [0.321, 0.747, 17.863], [10.643, 3.402, 18.173], [7.156, 1.211, 18.184], [7.249, 0.721, 23.381], [8.999, 8.556, 22.278], [2.492, 8.291, 16.562], [1.997, 4.673, 23.754], [9.004, 9.929, 23.746], [6.105, 5.65, 15.92], [9.042, 2.151, 18.228], [1.999, 8.554, 22.278], [5.299, 0.875, 19.669], [8.99, 3.497, 20.126], [1.918, 0.883, 19.825], [5.498, 1.869, 23.809], [5.499, 3.308, 22.281], [5.503, 8.554, 22.28], [1.994, 7.115, 23.808], [7.25, 9.966, 21.798], [0.245, 5.969, 23.384], [5.621, 7.776, 18.275], [1.897, 3.55, 20.085], [2.001, 3.306, 22.279], [3.747, 5.968, 23.386], [9.079, 6.13, 20.073], [8.998, 1.869, 23.808], [7.251, 4.714, 21.799], [0.254, 10.07, 19.593], [1.929, 6.197, 20.229], [7.469, 10.437, 16.401], [8.683, 9.7, 15.055], [4.757, 4.641, 15.339], [0.893, 4.744, 16.353], [7.042, 6.374, 18.508], [3.74, 6.534, 12.75], [0.71, 6.674, 15.356], [9.482, 7.879, 14.89], [8.846, 6.275, 13.371], [3.28, 10.235, 14.965], [1.643, 2.874, 16.226], [8.104, 5.266, 16.551], [7.39, 9.082, 18.052], [5.507, 0.444, 16.393], [9.741, 5.65, 17.774], [3.946, 9.749, 16.425], [8.473, 7.277, 16.411], [0.673, 9.128, 14.882], [5.237, 8.452, 16.323], [3.731, 3.214, 18.314], [10.256, 0.516, 15.209], [0.314, 8.335, 18.364], [10.085, 1.412, 13.524]]}, "run_times": ["melt and quench of 2 cells with the learned potential PET-MAD, 64 runs (167 atoms): 2,486 to 5,265 s each on 4 vCPUs (AMD EPYC, Intel Xeon).", "r²SCAN relaxation, 127 runs (167 atoms): 100 to 968 s each on 16 vCPUs (AMD EPYC, Intel Xeon).", "HSE06 single point, 4 runs (167 atoms): 435 to 449 s each on 16 vCPUs (AMD EPYC)."]}